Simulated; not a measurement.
{"formula": "TaPdTe2", "space_group": "P2_1/c", "property": "electric field gradients and quadrupole couplings", "method": {"name": "r²SCAN+rVV10", "program": "our DFT code", "known_error": "In our tests on 74 crystals, 83 quadrupole couplings of various elements lay typically 10% from the measured ones, and within 25% four times in five, though small ones can be far off."}, "notes": ["The gradients are for atoms at rest. Vzz is the tensor's principal value of largest size. A coupling is the size of eQVzz/h, for the isotope's tabulated quadrupole moment Q (Stone, IAEA, INDC(NDS)-0833, 2021). A site's number counts its element's sites in the structure's order.", "Spin–orbit coupling is left out, which can move the gradients at and beside Ta and Te. In our tests it moved some heavy elements' by next to nothing, and Bi's in Bi₂Se₃ by over half.", "The gradient at Pd is what is left of large parts that cancel. In our repeats of gradients over 0.3 × 10²¹ V/m² that passed our other checks, our DFT code's and VASP's sizes differed by over a quarter at 3 of 36 sites of Pd and 12 of 55 of Pt."], "caution": "Some of these results are doubtful; see the notes after them.", "structure": {"cell": {"a": 8.401, "b": 6.339, "c": 8.339, "beta": 118.31}, "sites": [["Pd", "4e", 0.1277, 0.145, 0.0588], ["Ta", "4e", 0.0196, 0.519, 0.8054], ["Te", "4e", 0.2234, 0.7278, 0.137], ["Te", "4e", 0.3253, 0.2389, 0.4074]], "relaxed_in": "r²SCAN+rVV10", "starting_structure": "a calculated one from the Alexandria database"}, "values": {"sites": {"Pd": {"Vzz_1e21_V_per_m2": 5.68, "asymmetry": 0.38, "Vzz_axis": "at 77° to its shortest bond (to Te)", "isotope": "105Pd", "quadrupole_coupling_size_MHz": 90.6, "highest_NQR_line_MHz": 26.5}, "Ta": {"Vzz_1e21_V_per_m2": 12.7, "asymmetry": 0.57, "isotope": "181Ta", "quadrupole_coupling_size_MHz": 971, "highest_NQR_line_MHz": 201}, "Te1": {"Vzz_1e21_V_per_m2": 25.9, "asymmetry": 0.37}, "Te2": {"Vzz_1e21_V_per_m2": -18.5, "asymmetry": 0.8}}}, "ground_state": {"method": "r²SCAN+rVV10", "program": "our DFT code", "energy_above_hull_meV_per_atom": 51, "magnetic_order": "none"}, "notes_on_the_results": {"notes": ["By Löwdin's projections, Pd's d orbitals hold 9.27 electrons, and dxy + dx²−y² − (dxz + dyz)/2 − dz² is −0.04, with z along the axis of Vzz. These counts move charge from anions to cations, so they compare only between sites with like neighbours, and to about 0.03 electron. A positive imbalance makes Vzz more positive, but uneven p orbitals, which aren't counted, often outweigh it.", "At Ta, Te1 and Te2, a coarser mesh of k-points may change the gradient by up to a quarter, or by 0.04 × 10²¹ V/m² where it is small."]}, "run_times": {"this_property": ["Our DFT code, r²SCAN+rVV10 single point with electric field gradients, 2 runs (16 atoms): 17 s (240 k-points) and 42 s (480 k-points) on 16 vCPUs (Intel Xeon).", "Our DFT code, r²SCAN+rVV10 single point (16 atoms, 240 k-points): 43 s on 16 vCPUs (Intel Xeon).", "Together these used 27 vCPU-minutes."]}}